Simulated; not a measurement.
{"formula": "PbNpZrO6", "space_group": "P-31c", "property": "magnetic ground state among collinear orders", "method": {"name": "r²SCAN", "program": "dft", "known_error": "On compounds of Ce, Yb and the actinides in our tests, it told rightly whether a magnet has a net moment or is an antiferromagnet in 29 of 41, and gave moments to 30 of 43 that have no magnetic order."}, "notes": ["The moments are spins alone, and a site's is that within a sphere whose radius is about 0.4 of its atom's shortest bond.", "The values with spin–orbit coupling rest on a further run, with no atom moved and the spins started along c. All the others leave it out. A small change in an actinide's spin doesn't show that the coupling matters little.", "A partly filled 5f shell has several states in r²SCAN, and a calculation can end in one that is up to 0.1 eV per atom above the lowest, with another gap and another ranking of the magnetic orders.", "The moments on neptunium are the spins alone, without the orbital moment, which opposes the spin and is usually as large or larger. The real moments on neptunium, and their order, may be quite different, or they may vanish.", "r²SCAN puts the filled 5f levels of neptunium too high and the empty ones too low, so the real gap may be much wider than r²SCAN's, as it was by 1.5 to 2 eV in our tests of three dioxides.", "With spin–orbit coupling a gap in r²SCAN is usually too narrow, so it needn't be nearer the real one than the gap without."], "caution": "Some of these results are doubtful; see the notes after them.", "values": {"magnetic_order": "ferromagnetic", "kind_of_order_is_decided_in_this_method": false, "net_moment_μB_per_formula_unit": 1.0, "magnetisation_T": 0.082, "site_moments_μB": {"Np": 1.02, "O": -0.04}, "with_spin_orbit": {"sizes_of_spin_moments_μB": {"Np": 0.93}, "net_spin_moment_μB_per_formula_unit": 0.94}, "without_it_on_the_same_k_points": {"sizes_of_spin_moments_μB": {"Np": 1.02}, "net_spin_moment_μB_per_formula_unit": 1.0}, "list_of_orders": [{"order": "spins opposed in 2/3 of the Np–Np pairs at 5.65 Å and 1/3 at 6.09 Å", "energy_meV_per_magnetic_atom": 0.0}, {"order": "parallel spins", "energy_meV_per_magnetic_atom": 0}, {"order": "spins opposed in 2/3 of the Np–Np pairs at 5.65 Å and half at 6.09 Å", "energy_meV_per_magnetic_atom": 0.0}, {"order": "spins opposed in none of the Np–Np pairs at 5.65 Å and half at 6.09 Å", "energy_meV_per_magnetic_atom": 0.1}]}, "structure": {"cell": {"a": 5.651, "c": 10.291}, "sites": [["Pb", "2b", 0, 0, 0], ["Np", "2c", "1/3", "2/3", 0.25], ["Zr", "2d", "2/3", "1/3", 0.25], ["O", "12i", 0.0053, 0.3744, 0.1449]], "relaxed_in": "r²SCAN", "starting_structure": "a calculated one from the Alexandria database"}, "ground_state": {"method": "r²SCAN", "program": "dft", "energy_above_hull_meV_per_atom": 88}, "notes_on_the_results": {"notes": ["By their coarse meshes of k-points, the list's energies can be several meV off.", "The lowest orders that were compared lie within 1 meV per magnetic atom of each other, so in this method the crystal would order only below about 10 K, if at all, unless other pairs of spins couple more strongly.", "The magnetic order is undecided, since the lowest states are too close to rank with confidence. One of them has opposed spins and no net moment, and the values are for another.", "This is the lowest state found from seven collinear starts. The list's distances and energies, per Np, are from rougher runs with fewer k-points, on the structure relaxed from parallel spins. With the full k-points, and relaxed only where that promised a gain, the best other state lies within 0.1 meV per Np of it. The gap depends on the order: in r²SCAN and on the same k-points, another state, with opposed spins and no net moment, has a gap that is 0.09 eV wider. The list leaves out further states, from +0.1 up."]}}